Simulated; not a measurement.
{"formula": "YMg2Ni2", "space_group": "I4/mmm", "property": "electric field gradients and quadrupole couplings", "method": {"name": "r²SCAN", "program": "our DFT code", "known_error": "In our tests on 74 crystals, 83 quadrupole couplings of various elements lay typically 10% from the measured ones, and within 25% four times in five, though small ones can be far off."}, "notes": ["The gradients are for atoms at rest. Vzz is the tensor's principal value of largest size. A coupling is the size of eQVzz/h, for the isotope's tabulated quadrupole moment Q (Stone, IAEA, INDC(NDS)-0833, 2021).", "The gradient at Ni is less sure than the known error says. In our repeats of gradients over 0.3 × 10²¹ V/m² that passed our other checks, our DFT code's and VASP's sizes differed by over a quarter at 17 of 48 sites of Ni and 12 of 44 of Ir, against 4% of all others."], "caution": "Some of these results are doubtful; see the notes after them.", "structure": {"cell": {"a": 4.002, "c": 11.392}, "sites": [["Y", "2a", 0, 0, 0], ["Mg", "4d", 0, 0.5, 0.25], ["Ni", "4e", 0, 0, 0.4017]], "relaxed_in": "r²SCAN", "starting_structure": "a calculated one from the Open Quantum Materials Database"}, "values": {"sites": {"Y": {"Vzz_1e21_V_per_m2": 7.36, "asymmetry": 0.0}, "Mg": {"Vzz_1e21_V_per_m2": -0.32, "asymmetry": 0.0, "Vzz_axis": "along c", "isotope": "25Mg", "quadrupole_coupling_size_MHz": 1.55, "highest_NQR_line_MHz": 0.465}, "Ni": {"Vzz_1e21_V_per_m2": -0.32, "asymmetry": 0.0, "isotope": "61Ni", "quadrupole_coupling_size_MHz": 1.24, "highest_NQR_line_MHz": 0.62}}}, "ground_state": {"method": "r²SCAN", "program": "our DFT code", "energy_above_hull_meV_per_atom": 84, "magnetic_order": "none"}, "notes_on_the_results": {"notes": ["At Y and Ni, a coarser mesh of k-points may change the gradient by up to a quarter, or by 0.04 × 10²¹ V/m² where it is small."]}, "run_times": {"this_property": ["Our DFT code, r²SCAN single point with electric field gradients, 2 runs (5 atoms): 11 s (2,048 k-points) and 31 s (4,000 k-points) on 4 vCPUs (AMD EPYC)."]}}